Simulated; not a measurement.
{"formula": "K3Ag3As2", "space_group": "R-3m", "property": "point defect", "of": {"defect": "Ag on K's site", "site": ["K", "6c", 0, 0, 0.4089]}, "method": {"name": "HSE06 supercell at one k-point, with the atoms held where r²SCAN+rVV10 left them after a search in PBEsol, and corrected for its size", "program": "VASP 6.6.1, with our DFT code for the band gap and the permittivities, and pydefect 0.10.1 for the correction"}, "notes": ["Charges from +2 to −2 were calculated, in a supercell of 48 atoms whose images lie 11.5 Å apart. There, at one mean-value k-point, away from Γ, VASP relaxed 19 defect structures with PBEsol, and then, with r²SCAN+rVV10, the best at each charge that the defect held. A relaxation stops, often at its first step in the second functional, once it is predicted to gain under 4 meV more in the first or 8 meV in the second, and that gain is counted. One that runs out of steps may have up to 50 meV left. The size correction (after Kumagai and Oba) uses a static permittivity of 11.6 to 11.9 by axis. Of two sites it is on the one that is lowest at a charge of 0, by 0.32 eV in PBEsol. Its other charges were started only there, and on another site its levels may differ.", "Where Ag has a partly filled d or f shell, its levels are less sure, since its structures and spins come from semilocal functionals, and a hybrid too can misplace such a shell.", "An electron that might trap itself beside it wasn't sought. Only the nearest neighbours are listed, so longer bonds may be left out.", "The remaining notes are on the crystal's structure and ground state.", "The gap in r²SCAN+rVV10 is typically 20 to 30% too narrow, by our tests."], "values": {"host_band_gap_eV": 1.64, "stable_charges": [0], "transition_levels": []}, "structure": {"cell": {"a": 5.909, "c": 21.313}, "sites": [["K", "3a", 0, 0, 0], ["K", "6c", 0, 0, 0.4089], ["Ag", "9d", 0.5, 0, 0.5], ["As", "6c", 0, 0, 0.2557]], "relaxed_in": "r²SCAN+rVV10", "starting_structure": "a measured one from the Crystallography Open Database"}, "ground_state": {"method": "r²SCAN+rVV10", "program": "our DFT code", "energy_above_hull_meV_per_atom": 0, "magnetic_order": "none"}, "notes_on_the_results": {"notes": ["VASP then ran HSE06 on three of the defect's structures and on the perfect cell, with the atoms held. Those are the states that were stable in r²SCAN or might become so, with any other spin that lay lowest in PBEsol but that neither of the two could hold, and the hybrid hasn't tested any other charge. The valence-band top is the perfect cell's highest level, moved by r²SCAN's step from its k-point to the true top, and the gap of 1.6 eV is HSE06's by our DFT code.", "The defect is neutral at every Fermi level, with no level found in the gap. No positive state was found to be stable in the gap. No negative state was found to be stable in the gap (though the crossing (0/−1) lies only 0.14 eV inside the conduction band).", "Counting from the valence-band top, the study from r²SCAN+rVV10's energies, in the same gap, has (0/−1) at 1.61 eV.", "At a charge of 0, it has 2 As at 2.75 Å, 4 Ag at 2.91 to 3.51 Å and 4 K at 3.23 to 3.95 Å, where K had 4 As at 3.27 to 3.41 Å, 6 Ag at 3.54 Å and 4 K at 3.77 to 3.88 Å (of which 2 Ag are now 4.17 to 4.20 Å away and 2 As are now 3.49 to 4.37 Å away), and lies 1.0 Å off the site."], "on_the_method": {"known_error": "This sort of defect wasn't checked systematically, but donors' levels deeper than 0.1 eV were 0.3 eV from measured ones on average, and anion vacancies' 0.5 eV."}}, "run_times": {"this_property": ["Our DFT code, r²SCAN single point, 2 runs (8 atoms): 6 s (50 k-points) and 6 s (196 k-points) on 4 vCPUs (AMD EPYC).", "Our DFT code, r²SCAN single point with band energies, 2 runs (8 atoms, 50 k-points): 4 s (bands at 12 k-points) and 7 s (bands at 48 k-points) on 4 vCPUs (AMD EPYC).", "Our DFT code, HSE06 single point with band energies (8 atoms, 108 k-points, bands at 2 k-points): 78 s on 16 vCPUs (AMD EPYC).", "Our DFT code, r²SCAN single point with band energies (8 atoms, 108 k-points, bands at 4 k-points): 8 s on 4 vCPUs (AMD EPYC).", "Our DFT code, r²SCAN DFPT Γ-point phonons, permittivity and Born charges with their ground state (8 atoms, 128 k-points, further k-points of its own for the field's response): 62 s on 16 vCPUs (AMD EPYC).", "pydefect, finite-size charge corrections, 19 runs: 2 to 3 s each on 4 vCPUs (Intel Xeon), summing to 43 s.", "Its runs, timed or not, include those on the perfect crystal, and the semilocal search for the defect's structures."]}}